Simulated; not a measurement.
{"material": "Zr₅Ge₃ on AlN(0001)", "family": "contacts to nitride semiconductors", "design": {"semiconductor": "AlN", "face": "(0001)", "contact": "Zr5Ge3"}, "name": "Zr₅Ge₃ on AlN(0001)", "semiconductor": "AlN", "semiconductor_face": "(0001)", "contact": "Zr5Ge3", "contact_structure": "Mn₅Si₃ type", "contact_space_group": "P6_3/mcm", "spin": "none, so any magnetic order is left out", "terminating_element": null, "segregated_element": null, "method": "Periodic cells of alternating semiconductor and contact, each with two interfaces and its own orientation of the contact, which takes the strain. The learned potential PET-MAD chose each cell's endings and arrangement. Our DFT code then relaxed all but the semiconductor's middle in r²SCAN (PAW, 480 eV). A barrier joins r²SCAN's Fermi level to the bulk's HSE06 band edges through the electrostatic potential in that middle, with spin–orbit coupling in the valence edge. It is the named face's, and the interface energy is the mean of that face's and the opposite one's. The interface energy is against the bulk semiconductor and the strained contact, whose strain energy is the learned potential's, at the chemical potentials given, which are in the middle of any range that is left free, and against the pure element for any added atoms. That with no reservoir has each cell at the potentials that favour it least, of those that the two crystals allow. A relaxation has settled once its forces are under 0.12 eV/Å and the next step promises under 0.03 eV, or once they are under 0.35 eV/Å and two steps have gained under 0.03 eV.", "check_against_measurements": {"summary": "This method failed its comparison with measurements on such contacts. Against published electron barriers of 13 contacts on GaN and AlN, it was 1.16 eV off (root mean square), though studies of n-type and p-type layers differ by more than that among themselves. Within one study, the difference between two contacts was 1.00 eV off, which is worse than the 0.42 eV of predicting none. AlGaN₂, BN, most compounds and interface energies are unchecked. That comparison came before the search was made to favour stoichiometric faces, and a rerun of most of its cases was still worse than predicting none. The calculated gaps of GaN and AlN are 3.15 and 5.61 eV, against a measured 3.43 (Liu et al., MRS Proceedings) and 6.02 (Physical Review B 82, 075208, 2010). So these values are this method's, and aren't known to be a real contact's.", "properties": {}}, "notes": ["with one cell, the barrier is that of the arrangement found, and another search could give a different one", "on this polar face the barrier is rough, as the potential's slope in the semiconductor's middle is followed in a straight line to the face", "every interface is clean and at 0 K; the search lets the outer 3 to 4 Å of each crystal mix, which for a reactive metal can take up most or all of the contact, as that may be only 11 Å thick", "the search is short and can miss the lowest arrangement, and the barriers have no image lowering or band bending", "the k-mesh is shifted to leave out the zone's centre, so states at a band's very edge aren't sampled; a negative barrier means that the Fermi level lies in the band, and its size is rough", "VASP supplied the band edges' small steps from the k-mesh to the true extrema, and the spin–orbit shift", "in choosing the cells, any more or less N than a stoichiometric face has was priced at whichever end of the semiconductor's range of chemical potentials favours it least", "the search could add or remove outer atoms, so the element that meets the contact needn't be the one that usually ends this face"], "electron_barrier_eV": 1.91, "hole_barrier_eV": 3.7, "hse06_band_gap_eV": 5.61, "interface_energy_J_per_m2": 2.13, "interface_energy_with_no_reservoir_J_per_m2": 2.22, "values_are": "means over the cells", "cells_without_a_result": 0, "barrier_standard_error_eV": 0.27, "barrier_standard_error_is": "from the 0.27 eV by which such a contact's cells usually scatter", "chemical_potentials_against_the_elements_eV": {"Al": -1.63, "N": -1.63, "Zr": -0.71, "Ge": -1.18}, "cells": [{"contact_face": "(0001)", "contact_strains_percent": [1.7, 1.7], "area_angstrom2": 58.5, "formula": "Al63Ge15N63Zr24", "electron_barrier_eV": 1.91, "hole_barrier_eV": 3.7, "interface_energy_J_per_m2": 2.13, "rough_electron_barrier_at_the_opposite_face_eV": 2.51, "k_mesh": [4, 4, 1], "largest_force_eV_per_angstrom": 0.083, "relaxation_settled": true, "thickest_mixed_layer_angstrom": 0.0, "contact_atoms": 39, "contact_atoms_over_3.6_angstrom_from_the_semiconductors": 26, "structure_from_the_learned_potential": {"lattice_angstrom": [[-1.553, 8.069, 0.0], [-6.212, -5.38, 0.0], [-3.114, 1.799, 36.461]], "species": ["Ge", "Ge", "Zr", "Zr", "Zr", "Ge", "Zr", "Zr", "Ge", "Ge", "Ge", "Zr", "Zr", "Zr", "Zr", "N", "N", "N", "N", "N", "N", "N", "Al", "Al", "Al", "Al", "Al", "Al", "Al", "N", "N", "N", "N", "N", "N", "N", "Al", "Al", "Al", "Al", "Al", "Al", "Al", "N", "N", "N", "N", "N", "N", "N", "Al", "Al", "Al", "Al", "Al", "Al", "Al", "N", "N", "N", "N", "N", "N", "N", "Al", "Al", "Al", "Al", "Al", "Al", "Al", "N", "N", "N", "N", "N", "N", "N", "Al", "Al", "Al", "Al", "Al", "Al", "Al", "N", "N", "N", "N", "N", "N", "N", "Al", "Al", "Al", "Al", "Al", "Al", "Al", "N", "N", "N", "N", "N", "N", "N", "Al", "Al", "Al", "Al", "Al", "Al", "Al", "N", "N", "N", "N", "N", "N", "N", "Al", "Al", "Al", "Al", "Al", "Al", "Al", "N", "N", "N", "N", "N", "N", "N", "Al", "Al", "Al", "Al", "Al", "Al", "Al", "Ge", "Ge", "Ge", "Zr", "Zr", "Zr", "Zr", "Zr", "Ge", "Ge", "Ge", "Zr", "Zr", "Zr", "Zr", "Zr", "Ge", "Ge", "Ge", "Zr", "Zr", "Zr", "Zr", "Zr"], "cartesian_positions_angstrom": [[-3.795, -3.267, -15.616], [-7.118, -0.459, -15.619], [-3.084, 6.714, -15.671], [-5.816, 2.023, -15.673], [-0.384, 1.999, -15.67], [-3.026, 1.013, -15.616], [-3.092, 3.578, -14.342], [-4.655, -0.907, -14.057], [-3.909, 5.969, -13.04], [-0.618, 3.076, -13.035], [-4.76, 1.68, -13.041], [-7.319, 0.669, -12.296], [-1.955, 0.619, -12.293], [-4.685, -4.014, -12.278], [-3.102, 3.581, -11.563], [-7.764, 2.688, -10.59], [-6.266, 0.061, -10.354], [-3.022, 0.01, -10.351], [-4.689, -2.772, -10.349], [-4.626, 2.801, -10.194], [-3.027, 5.288, -10.19], [-1.67, 2.663, -10.189], [-4.659, -0.9, -9.9], [-6.185, 1.838, -9.725], [-1.524, -0.949, -9.725], [-6.27, -3.589, -9.724], [-3.157, 1.695, -9.53], [-1.447, 4.485, -9.528], [-4.715, 4.57, -9.529], [-4.659, -0.898, -7.906], [-6.22, 1.812, -7.828], [-1.53, -0.902, -7.828], [-6.226, -3.606, -7.827], [-3.134, 1.77, -7.7], [-1.52, 4.468, -7.698], [-4.664, 4.517, -7.698], [-3.114, -0.044, -7.184], [-6.171, 0.013, -7.183], [-4.692, -2.663, -7.184], [-7.765, 2.688, -7.176], [-4.681, 2.702, -7.143], [-1.555, 2.663, -7.142], [-3.084, 5.39, -7.142], [-4.675, -2.681, -5.294], [-6.195, 0.007, -5.294], [-3.107, -0.02, -5.294], [-4.668, 2.692, -5.268], [-0.0, -0.001, -5.291], [-1.552, 2.679, -5.268], [-3.099, 5.385, -5.268], [-6.212, -3.589, -4.668], [-1.544, 4.482, -4.678], [-4.659, -0.898, -4.667], [-6.214, 1.793, -4.667], [-1.552, -0.896, -4.668], [-3.111, 1.784, -4.678], [-4.664, 4.491, -4.678], [-6.212, -3.586, -2.781], [-1.553, 4.483, -2.781], [-4.659, -0.897, -2.781], [-6.212, 1.793, -2.781], [-1.553, -0.897, -2.781], [-3.106, 1.793, -2.781], [-4.659, 4.483, -2.781], [-4.659, -2.69, -2.193], [-6.212, 0.0, -2.193], [-3.106, 0.0, -2.193], [-4.659, 2.69, -2.193], [0.0, 0.0, -2.193], [-1.553, 2.69, -2.193], [-3.106, 5.38, -2.193], [-4.659, -2.69, -0.294], [-6.212, 0.0, -0.294], [-3.106, 0.0, -0.294], [-4.659, 2.69, -0.294], [0.0, 0.0, -0.294], [-1.553, 2.69, -0.294], [-3.106, 5.38, -0.294], [-6.212, -3.586, 0.294], [-1.553, 4.483, 0.294], [-4.659, -0.897, 0.294], [-6.212, 1.793, 0.294], [-1.553, -0.897, 0.294], [-3.106, 1.793, 0.294], [-4.659, 4.483, 0.294], [-6.212, -3.586, 2.193], [-1.553, 4.483, 2.193], [-4.659, -0.897, 2.193], [-6.212, 1.793, 2.193], [-1.553, -0.897, 2.193], [-3.106, 1.793, 2.193], [-4.659, 4.483, 2.193], [-4.659, -2.69, 2.781], [-6.212, 0.0, 2.781], [-3.106, 0.0, 2.781], [-4.659, 2.69, 2.781], [0.0, 0.0, 2.781], [-1.553, 2.69, 2.781], [-3.106, 5.38, 2.781], [-4.659, -2.689, 4.696], [-6.209, -0.003, 4.697], [-3.108, 0.009, 4.692], [-4.65, 2.687, 4.692], [0.002, 0.004, 4.697], [-1.56, 2.685, 4.692], [-3.11, 5.379, 4.697], [-6.218, -3.577, 5.259], [-1.554, 4.475, 5.246], [-4.649, -0.896, 5.259], [-6.203, 1.796, 5.246], [-1.56, -0.89, 5.247], [-3.106, 1.794, 5.281], [-4.664, 4.474, 5.259], [-6.197, 1.798, 7.159], [-1.564, -0.886, 7.16], [-1.555, 4.47, 7.159], [-4.668, 4.463, 7.184], [-6.224, -3.566, 7.184], [-4.636, -0.893, 7.186], [-3.105, 1.795, 7.239], [-7.761, 2.692, 7.674], [-3.108, 5.382, 7.676], [-6.212, -0.001, 7.678], [-4.658, -2.688, 7.728], [-1.555, 2.703, 7.775], [-3.095, -0.002, 7.776], [-4.667, 2.684, 7.776], [-7.754, 2.683, 9.565], [-3.105, 5.392, 9.567], [-6.224, -0.002, 9.571], [-4.658, -2.688, 9.663], [-1.549, 2.717, 9.777], [-3.084, -0.016, 9.78], [-4.683, 2.68, 9.781], [-1.481, -0.923, 10.192], [-1.567, 4.558, 10.201], [-6.273, 1.748, 10.199], [-6.185, -3.62, 10.225], [-4.643, 4.525, 10.231], [-4.704, -0.901, 10.231], [-3.104, 1.794, 10.383], [-6.299, -4.69, 12.577], [-3.65, 4.94, 12.584], [-5.557, -0.265, 12.589], [-2.819, -0.123, 12.653], [-4.898, 2.502, 12.659], [-1.579, 2.994, 12.657], [-1.55, 6.274, 13.676], [-4.649, -2.691, 13.677], [-6.112, 2.833, 15.234], [-2.495, -1.34, 15.235], [-6.902, -1.501, 15.237], [-1.104, 1.11, 15.268], [-4.69, 0.404, 15.272], [-3.506, 3.861, 15.276], [-1.546, 6.276, 16.622], [-4.651, -2.693, 16.616], [-3.692, 4.919, 18.062], [-6.308, -4.637, 18.06], [-5.514, -0.286, 18.061], [-1.516, 3.166, 18.025], [-2.707, -0.264, 18.028], [-5.081, 2.477, 18.03], [-1.547, 6.275, 19.473], [-4.652, -2.691, 19.411]]}, "structure_relaxed_in_r2scan": {"lattice_angstrom": [[-1.553, 8.069, 0.0], [-6.212, -5.38, 0.0], [-3.074, 1.816, 36.442]], "species": ["Ge", "Ge", "Zr", "Zr", "Zr", "Ge", "Zr", "Zr", "Ge", "Ge", "Ge", "Zr", "Zr", "Zr", "Zr", "N", "N", "N", "N", "N", "N", "N", "Al", "Al", "Al", "Al", "Al", "Al", "Al", "N", "N", "N", "N", "N", "N", "N", "Al", "Al", "Al", "Al", "Al", "Al", "Al", "N", "N", "N", "N", "N", "N", "N", "Al", "Al", "Al", "Al", "Al", "Al", "Al", "N", "N", "N", "N", "N", "N", "N", "Al", "Al", "Al", "Al", "Al", "Al", "Al", "N", "N", "N", "N", "N", "N", "N", "Al", "Al", "Al", "Al", "Al", "Al", "Al", "N", "N", "N", "N", "N", "N", "N", "Al", "Al", "Al", "Al", "Al", "Al", "Al", "N", "N", "N", "N", "N", "N", "N", "Al", "Al", "Al", "Al", "Al", "Al", "Al", "N", "N", "N", "N", "N", "N", "N", "Al", "Al", "Al", "Al", "Al", "Al", "Al", "N", "N", "N", "N", "N", "N", "N", "Al", "Al", "Al", "Al", "Al", "Al", "Al", "Ge", "Ge", "Ge", "Zr", "Zr", "Zr", "Zr", "Zr", "Ge", "Ge", "Ge", "Zr", "Zr", "Zr", "Zr", "Zr", "Ge", "Ge", "Ge", "Zr", "Zr", "Zr", "Zr", "Zr"], "cartesian_positions_angstrom": [[-3.833, -3.284, -15.542], [-7.14, -0.419, -15.562], [-3.131, 6.713, -15.65], [-5.826, 2.022, -15.617], [-0.403, 2.04, -15.65], [-3.039, 1.02, -15.577], [-3.101, 3.582, -14.307], [-4.669, -0.897, -14.018], [-3.93, 5.971, -13.034], [-0.63, 3.098, -13.02], [-4.741, 1.678, -13.013], [-7.291, 0.639, -12.298], [-2.018, 0.614, -12.284], [-4.652, -3.925, -12.299], [-3.102, 3.588, -11.6], [-7.766, 2.69, -10.507], [-6.263, 0.061, -10.314], [-3.027, 0.012, -10.308], [-4.684, -2.762, -10.313], [-4.622, 2.802, -10.13], [-3.025, 5.29, -10.132], [-1.668, 2.664, -10.134], [-4.658, -0.896, -9.904], [-6.19, 1.85, -9.726], [-1.514, -0.946, -9.721], [-6.27, -3.596, -9.728], [-3.159, 1.714, -9.524], [-1.456, 4.477, -9.522], [-4.701, 4.567, -9.524], [-4.659, -0.896, -7.866], [-6.221, 1.812, -7.797], [-1.531, -0.898, -7.795], [-6.223, -3.604, -7.799], [-3.134, 1.769, -7.67], [-1.517, 4.47, -7.669], [-4.665, 4.52, -7.67], [-3.113, -0.044, -7.187], [-6.169, 0.017, -7.186], [-4.694, -2.661, -7.188], [-7.764, 2.69, -7.179], [-4.681, 2.704, -7.155], [-1.553, 2.663, -7.154], [-3.082, 5.392, -7.153], [-4.676, -2.68, -5.277], [-6.195, 0.01, -5.277], [-3.106, -0.02, -5.277], [-4.669, 2.694, -5.257], [0.0, 0.0, -5.275], [-1.551, 2.679, -5.256], [-3.097, 5.386, -5.256], [-6.212, -3.588, -4.678], [-1.543, 4.482, -4.692], [-4.659, -0.897, -4.677], [-6.213, 1.795, -4.678], [-1.551, -0.896, -4.678], [-3.112, 1.785, -4.692], [-4.663, 4.492, -4.692], [-6.212, -3.586, -2.781], [-1.553, 4.483, -2.781], [-4.659, -0.897, -2.781], [-6.212, 1.793, -2.781], [-1.553, -0.897, -2.781], [-3.106, 1.793, -2.781], [-4.659, 4.483, -2.781], [-4.659, -2.69, -2.193], [-6.212, 0.0, -2.193], [-3.106, 0.0, -2.193], [-4.659, 2.69, -2.193], [0.0, 0.0, -2.193], [-1.553, 2.69, -2.193], [-3.106, 5.38, -2.193], [-4.659, -2.69, -0.294], [-6.212, 0.0, -0.294], [-3.106, 0.0, -0.294], [-4.659, 2.69, -0.294], [0.0, 0.0, -0.294], [-1.553, 2.69, -0.294], [-3.106, 5.38, -0.294], [-6.212, -3.586, 0.294], [-1.553, 4.483, 0.294], [-4.659, -0.897, 0.294], [-6.212, 1.793, 0.294], [-1.553, -0.897, 0.294], [-3.106, 1.793, 0.294], [-4.659, 4.483, 0.294], [-6.212, -3.586, 2.193], [-1.553, 4.483, 2.193], [-4.659, -0.897, 2.193], [-6.212, 1.793, 2.193], [-1.553, -0.897, 2.193], [-3.106, 1.793, 2.193], [-4.659, 4.483, 2.193], [-4.659, -2.69, 2.781], [-6.212, 0.0, 2.781], [-3.106, 0.0, 2.781], [-4.659, 2.69, 2.781], [0.0, 0.0, 2.781], [-1.553, 2.69, 2.781], [-3.106, 5.38, 2.781], [-4.66, -2.691, 4.684], [-6.21, -0.004, 4.683], [-3.11, 0.008, 4.682], [-4.651, 2.688, 4.682], [0.002, 0.003, 4.683], [-1.558, 2.682, 4.682], [-3.111, 5.379, 4.683], [-6.215, -3.58, 5.275], [-1.556, 4.474, 5.258], [-4.651, -0.899, 5.275], [-6.204, 1.794, 5.26], [-1.559, -0.891, 5.258], [-3.107, 1.793, 5.296], [-4.665, 4.476, 5.275], [-6.198, 1.793, 7.153], [-1.562, -0.886, 7.15], [-1.559, 4.468, 7.149], [-4.669, 4.467, 7.182], [-6.22, -3.575, 7.182], [-4.643, -0.898, 7.182], [-3.108, 1.793, 7.225], [-7.76, 2.684, 7.713], [-3.107, 5.384, 7.707], [-6.219, -0.006, 7.711], [-4.66, -2.691, 7.772], [-1.553, 2.698, 7.802], [-3.098, -0.005, 7.801], [-4.668, 2.684, 7.805], [-7.747, 2.668, 9.583], [-3.104, 5.4, 9.574], [-6.239, -0.014, 9.58], [-4.661, -2.692, 9.682], [-1.541, 2.704, 9.748], [-3.097, -0.019, 9.748], [-4.683, 2.689, 9.758], [-1.488, -0.913, 10.248], [-1.585, 4.543, 10.25], [-6.257, 1.731, 10.251], [-6.19, -3.64, 10.264], [-4.629, 4.529, 10.261], [-4.713, -0.893, 10.261], [-3.104, 1.792, 10.401], [-6.29, -4.654, 12.615], [-3.649, 4.95, 12.596], [-5.534, -0.242, 12.598], [-2.787, -0.111, 12.698], [-4.903, 2.506, 12.687], [-1.595, 3.017, 12.703], [-1.536, 6.286, 13.704], [-4.636, -2.662, 13.643], [-6.111, 2.868, 15.274], [-2.485, -1.321, 15.283], [-6.885, -1.484, 15.29], [-1.095, 1.133, 15.281], [-4.672, 0.428, 15.271], [-3.498, 3.89, 15.274], [-1.534, 6.295, 16.635], [-4.64, -2.659, 16.644], [-3.679, 4.941, 18.06], [-6.276, -4.623, 18.079], [-5.5, -0.252, 18.06], [-1.5, 3.182, 18.048], [-2.689, -0.239, 18.031], [-5.036, 2.499, 18.02], [-1.528, 6.28, 19.493], [-4.635, -2.656, 19.448]]}}], "notes_on_the_results": {"notes": ["the search could add or remove atoms at the chemical potentials given, as if from a reservoir, and the interface energy includes what that gained; had the two crystals been their only source, with pure elements left over, the same cells would give 2.22 J/m², or less if those elements reacted in turn"]}, "run_times": ["structure search with the learned potential PET-MAD (165 atoms): 798 s on 16 vCPUs (AMD EPYC).", "r²SCAN relaxation in our DFT code (165 atoms): 396 s on 16 vCPUs (Intel Xeon).", "r²SCAN single point in our DFT code (165 atoms): 557 s on 16 vCPUs (Intel Xeon)."]}